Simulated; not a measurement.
{"formula": "Zr3Al", "space_group": "Pm-3m", "property": "surface energy and work function", "of": {"face": "(1 1 0)", "termination": "half a plane of ZrAl, with 2 Zr at 1.55 Å beneath it as cut"}, "method": {"name": "r²SCAN on a slab", "program": "dft", "known_error": "In our r²SCAN tests, work functions were 0.2 eV too low on average and up to 0.7 (37 faces of 16 crystals), and five elements' mean surface energies within 21% of measurement; compounds' are untested."}, "notes": ["The surface stress is rough: in our test on one face of a metal, it went from 0.8 to 1.9 N/m with the mesh and the thickness.", "The cut leaves half of one plane on each side, and a face that ends in a whole plane can have very different values.", "The cut breaks 22.1 Zr–Al (3.09 Å) and 22.1 Zr–Zr (3.09 Å) bonds per nm², for the two new faces together.", "The slab is bare and stoichiometric. A learned potential (PET-OMat) chose its cut and starting positions, from which r²SCAN relaxed it. A reconstruction may have been missed, and no other thickness was tried."], "caution": "The crystal's structure or ground state is in some doubt; see the notes after the results.", "values": {"surface_energy_J_per_m2": 1.97, "work_function_eV": 3.86, "tensile_surface_stress_averaged_over_directions_N_per_m": 2.0, "outer_atoms_move_out_from_slab_middle_A": {"Zr": -0.15, "Al": -0.16}}, "structure": {"cell": {"a": 4.377}, "sites": [["Zr", "3c", 0, 0.5, 0.5], ["Al", "1a", 0, 0, 0]], "relaxed_in": "r²SCAN", "starting_structure": "a calculated one from the Materials Project", "slab": {"atoms": 40, "thickness_A": 15.5, "surface_cell": {"a": 6.19, "b": 8.75, "gamma": 90.0}}}, "ground_state": {"method": "r²SCAN", "program": "dft", "energy_above_hull_meV_per_atom": 0, "magnetic_order": "none"}, "notes_on_the_results": {"notes": ["Another cut of this face gives 2.0 J/m², as the mean of its two sides.", "The remaining notes are on the crystal's structure and ground state.", "Learned potentials relaxed some other structures of this formula and put them higher, and DFT didn't calculate them, so one may still be lower."]}, "run_times": {"this_property": ["The learned potential PET-OMat, first guess at the structure, which DFT may not use (4 atoms): 10 s on 4 vCPUs (AMD EPYC).", "The learned potential PET-OMat, screening and relaxations of candidate slabs, 3 runs (at most 112 atoms): from 19 s (1 face) to 47 s (9 faces) on 16 vCPUs, summing to 95 s.", "r²SCAN relaxation in a fixed cell (16 atoms, 81 k-points, cell with vacuum, 4 steps): 38 s on 4 vCPUs (Intel Xeon 6975P-C).", "r²SCAN relaxation in a fixed cell, 3 runs (cell with vacuum, 5 steps): from 21 s (24 atoms, 36 k-points) to 91 s (40 atoms, 30 k-points) on 16 vCPUs, summing to 2.2 min.", "r²SCAN single point, 5 runs: from 7 s (4 atoms, 2,535 k-points) to 94 s (16 atoms, 169 k-points, cell with vacuum) on 4 vCPUs, summing to 3.3 min.", "r²SCAN single point, 3 runs (cell with vacuum): from 10 s (24 atoms, 81 k-points) to 33 s (40 atoms, 63 k-points) on 16 vCPUs (AMD EPYC), summing to 62 s.", "Together these used 94 vCPU-minutes.", "These runs were for 4 cuts of its faces together."]}}